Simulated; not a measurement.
{"material": "amorphous C₅₆H₄₄ at 1.587 g/cm³", "nominal_atomic_percent": {"C": 56.0, "H": 44.0}, "how_its_cells_were_made": "Learned potentials (NEPs) cooled 6 melts of about 146 atoms (starting temperature 4000 K) at 8.8 to 35 K/ps, at the stated density. Of several coolings of each, the amorphous one of lowest energy was annealed by the learned potential PET-MAD. The amorphous ones were 6 from NEP89. VASP, in r²SCAN+rVV10 without spin, then relaxed each glass's atoms at 0 K. Springs hindered gas molecules from forming while it was hot. The density is an input. So fast a quench leaves far more dangling bonds than a real film has, and the composition may really crystallise or unmix.", "remarks": ["Some of these results are doubtful; see the notes after them."], "cell": "Number 1 of 6. One cell's values scatter about the glass's.", "atoms_in_the_cell": {"C": 81, "H": 64}, "structure": {"method": "A learned potential's quench, last relaxed in r²SCAN+rVV10 by our DFT code.", "cubic_cell_side_angstrom": 10.277, "positions_angstrom": {"C": [[3.17, 8.59, 4.79], [8.21, 5.06, 3.37], [1.49, 3.38, 9.04], [3.32, 8.35, 8.51], [7.25, 1.18, 9.59], [9.28, 5.9, 5.88], [5.3, 2.11, 1.41], [2.41, 4.43, 3.1], [6.4, 4.38, 8.9], [6.53, 1.53, 4.87], [9.3, 9.17, 10.17], [4.72, 8.58, 2.88], [2.58, 9.26, 0.39], [8.86, 1.4, 3.29], [3.56, 4.58, 8.75], [3.9, 7.9, 3.68], [3.63, 8.52, 6.19], [4.42, 5.33, 7.86], [8.34, 0.2, 3.79], [5.49, 8.09, 1.7], [3.94, 2.08, 1.23], [4.08, 1.53, 7.87], [6.98, 2.72, 4.26], [5.48, 1.18, 5.83], [6.63, 9.57, 5.33], [2.01, 2.6, 10.04], [4.13, 3.81, 9.8], [9.24, 6.92, 4.72], [0.83, 0.41, 9.24], [0.51, 6.71, 8.88], [8.94, 6.33, 3.34], [6.93, 5.1, 3.96], [2.51, 6.48, 1.41], [3.06, 8.12, 9.98], [9.22, 2.8, 6.43], [2.25, 4.36, 8.4], [10.09, 3.93, 2.26], [2.1, 2.25, 6.06], [9.68, 9.46, 1.32], [1.99, 9.15, 4.49], [9.3, 9.69, 7.78], [5.53, 10.09, 6.04], [4.62, 9.21, 6.77], [4.93, 6.88, 0.93], [9.81, 5.65, 9.14], [7.48, 2.38, 0.25], [1.21, 3.47, 2.72], [0.02, 4.9, 5.55], [9.32, 8.56, 2.45], [3.47, 6.5, 3.64], [8.22, 2.65, 3.51], [5.81, 5.02, 7.86], [8.8, 5.25, 8.34], [5.55, 3.75, 9.92], [4.56, 2.09, 6.56], [8.43, 8.16, 4.69], [7.85, 4.29, 8.99], [8.34, 3.33, 9.8], [3.33, 2.86, 0.22], [3.46, 7.06, 0.63], [1.34, 2.5, 3.84], [3.1, 7.49, 7.2], [8.82, 9.1, 3.65], [7.22, 0.34, 4.61], [1.09, 2.72, 5.14], [8.84, 3.86, 3.08], [6.32, 3.96, 4.39], [1.07, 9.68, 5.51], [6.11, 2.87, 0.54], [8.07, 8.37, 9.9], [2.78, 5.83, 2.68], [1.89, 0.05, 10.17], [7.26, 8.34, 5.4], [4.75, 8.86, 8.23], [9.18, 7.14, 2.28], [3.39, 2.39, 5.69], [9.89, 9.82, 9.15], [8.6, 5.98, 7.05], [1.27, 1.34, 0.16], [0.01, 3.57, 5.72], [4.09, 6.36, 7.04]], "H": [[3.61, 2.77, 4.71], [9.43, 8.69, 7.37], [0.3, 8.94, 5.72], [7.56, 8.11, 0.54], [9.53, 2.51, 7.44], [6.44, 6.06, 4.08], [4.9, 9.62, 3.15], [1.52, 6.35, 9.03], [8.31, 7.43, 9.38], [8.99, 1.88, 5.9], [9.73, 0.13, 7.09], [3.28, 3.82, 2.83], [1.84, 4.84, 7.52], [6.8, 1.53, 8.66], [4.89, 1.38, 8.58], [0.38, 7.53, 9.59], [2.45, 4.46, 4.19], [7.91, 6.81, 7.16], [8.3, 3.39, 6.53], [10.19, 4.94, 1.88], [8.22, 9.87, 7.77], [3.55, 6.01, 4.61], [2.83, 9.29, 1.45], [6.84, 7.55, 6.0], [5.48, 8.06, 8.38], [7.38, 8.9, 9.26], [2.08, 1.72, 3.66], [5.59, 8.94, 1.0], [1.59, 9.9, 6.44], [4.88, 6.61, 6.35], [5.09, 3.03, 6.74], [0.01, 7.23, 4.63], [5.5, 6.76, 0.0], [5.77, 1.46, 2.13], [0.41, 7.12, 7.88], [7.97, 2.01, 1.16], [3.55, 0.6, 7.71], [6.6, 0.44, 10.06], [2.06, 7.22, 7.03], [6.41, 5.43, 7.06], [0.84, 5.31, 4.96], [1.12, 0.83, 8.28], [0.49, 9.63, 1.36], [6.51, 7.87, 2.04], [0.52, 3.15, 8.62], [5.34, 4.01, 4.84], [3.34, 1.4, 1.82], [1.84, 1.98, 7.07], [9.89, 3.31, 1.38], [0.54, 0.29, 5.17], [2.69, 9.22, 8.3], [1.47, 6.58, 1.12], [9.81, 1.42, 2.79], [0.58, 1.43, 0.99], [9.23, 0.15, 1.54], [9.85, 5.22, 10.14], [1.65, 9.12, 3.46], [5.08, 5.97, 1.51], [9.4, 3.15, 9.85], [3.38, 2.22, 8.29], [9.05, 6.76, 1.27], [5.03, 9.7, 8.86], [1.59, 2.97, 1.84], [8.21, 0.74, 9.37]]}}, "density": {"method": "It's an input.", "g_per_cm3": 1.59}, "pressure": {"method": "The static pressure at that density, in r²SCAN+rVV10 by our DFT code.", "known_error": "It was within 1.5 GPa of VASP's in 19 films. It depends on the quench, and isn't a prediction of a deposited film's stress.", "gpa": 3.4}, "thermal_conductivity": {"method": "Calculated by the harmonic theory of Allen and Feldman, in r²SCAN+rVV10 without spin, by our plane-wave PAW DFT code. That relaxed the cell's atoms again at its volume, to 0.003 eV/Å, and found its force constants by perturbation theory, at 500 eV and the k-point (¼, ¼, ¼). They were interpolated to 4×4×4 wavevectors. The long-ranged forces of the Born charges are left out in this cell, where the filled and empty levels at that k-point, which may be a defect's, lie within 0.5 eV, and the levels there are smeared by 0.05 eV. A mode's diffusivity sums its couplings to the others by the heat flux, and we gave that sum's delta function a Gaussian's standard deviation of 2.4 meV, which is four spacings of the lower half of the modes. The modes have Bose–Einstein statistics, and the structure is frozen at every temperature. Anharmonicity, the long free paths of sound waves, any electrons' heat and a film's interfaces are left out.", "known_error": "It failed its check, and can read far too low. For 17 films of silicon nitride, silicon and carbon at room temperature, it gave a median 0.7 of the measured value, and 0.4 to 1.0 for eight in ten. It told them apart no better than one constant does. Hydrogenated silicon came out at a third of the measured value, and a bulk diamond-like carbon at under a tenth. Three carbon films read 0.8 to 1.5 at room temperature, and 0.4 to 0.9 at 100 K.", "cautions": ["Some of these results are doubtful; see the notes after them."], "at_300_k_w_per_m_k": 0.82, "along_x_y_and_z_at_300_k_w_per_m_k": [0.756, 1.04, 0.667], "by_temperature_w_per_m_k": {"100 K": 0.366, "150 K": 0.521, "200 K": 0.643, "250 K": 0.741, "300 K": 0.82, "400 K": 0.937, "500 K": 1.02, "600 K": 1.07}, "notes_on_the_results": {"cautions": ["In this cell, some interpolated modes away from Γ are imaginary, and are left out."]}}, "notes_on_the_results": {"remarks": ["The cells together hold free molecules, which a real film might lose: 1 C3H6, 1 CH4."]}, "run_times": ["r²SCAN+rVV10 relaxation, perturbation theory and Allen–Feldman sums in our DFT code (145 atoms): 767 s on 16 vCPUs (AMD EPYC)."]}